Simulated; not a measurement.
{"formula": "LaBiS", "space_group": "I4/mmm", "property": "plasma frequency and Fermi velocity", "method": {"name": "r²SCAN+rVV10", "program": "The DFT code and BoltzTraP2 26.3.1", "known_error": "In our tests on 28 metals, its plasma frequencies missed the measured ones by 13% in the median and were mostly too high, most of all in the magnets Fe and FeSn, at 1.7 and 2.6 times the measured."}, "caution": "Some of these results are doubtful; see the notes after them.", "values": {"plasma_frequency_eV": null, "rms_fermi_velocity_1e5_m_per_s": null, "resistivity_times_mean_free_path_1e-16_ohm_m2": null}, "structure": {"cell": {"a": 4.282, "c": 18.19}, "sites": [["La", "4e", 0, 0, 0.1566], ["Bi", "4c", 0, 0.5, 0], ["S", "4e", 0, 0, 0.314]], "relaxed_in": "r²SCAN+rVV10", "starting_structure": "a calculated one from the Alexandria database"}, "ground_state": {"method": "r²SCAN+rVV10", "program": "dft", "energy_above_hull_meV_per_atom": 9, "magnetic_order": "none"}, "notes_on_the_results": {"notes": ["The sums over the Fermi surface are at 300 K, without spin–orbit coupling. The plasma frequency is Drude's, unscreened. All electrons are taken to have one mean free path λ, which isn't calculated. Correlations that make electrons heavier are left out. The figures below failed a check, so they are only a guide, and aren't given as values.", "The plasma frequency is 5.43 eV in the ab plane and 0.85 along c, with a root mean square of 4.46. The root-mean-square velocity is 12.5 × 10⁵ m/s. On their own k-mesh, these sums have 0.14 states per eV and atom at the Fermi level.", "The resistivity times λ is 24.3 × 10⁻¹⁶ Ω m² in the ab plane and 368 along c, with a harmonic mean of 35.3.", "These figures aren't settled: between the two densest k-meshes that were used, the lowest, the middle and the highest plasma frequency differ by 0.00, 0.50 and 0.50 eV, and their root mean square by 9%.", "These figures fail our check of the slopes at some points, where the interpolated ones are about 11% too shallow.", "The remaining notes are on the crystal's structure and ground state.", "The crystal lies 9 meV per atom above another structure of this formula, one built by analogy with a form of LaPS, in space group P4/nmm.", "Spin–orbit coupling takes the ground state's density of states at the Fermi level from 0.09 to 0.15 per eV per atom."]}, "run_times": {"this_property": ["r²SCAN+rVV10 single point with band energies, 2 runs (6 atoms, 243 k-points): 9 s (bands at 60 k-points) and 9 s (bands at 108 k-points) on 4 vCPUs (AMD EPYC).", "r²SCAN+rVV10 single point with band energies, 17 runs (6 atoms, 243 k-points): from 6 s (bands at 320 k-points) to 2.0 min (bands at 2,737 k-points) on 16 vCPUs, summing to 6.9 min.", "BoltzTraP2, band interpolation and Boltzmann transport, 5 runs (6 atoms, 2 bands): from 4 s (60 irreducible k-points) to 34 s (2,044 irreducible k-points) on 4 vCPUs (AMD EPYC), summing to 55 s.", "BoltzTraP2, band interpolation and Boltzmann transport, 2 runs (6 atoms, 2 bands): 3.1 min (5,808 irreducible k-points) and 26 min (16,422 irreducible k-points) on 32 vCPUs.", "Together these used 17 vCPU-hours."]}}